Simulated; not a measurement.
{"subject": "a clean grain boundary", "material": "Cu (fcc)", "boundary": "Σ15 (5-12)[11-2] symmetric tilt boundary", "method": "Plane-wave PAW DFT in our DFT code, at 0 K, without vibrations or spin–orbit coupling. The cell is a periodic bicrystal of 74 atoms, with two equivalent boundaries about 12 Å apart. r²SCAN relaxed its atoms (to 0.01 eV/Å, from a shaken start in place of the program's test for saddles) and its third vector, with the other two held at r²SCAN's bulk lattice. The boundary's energy is the bicrystal's excess over the perfect crystal, on the same k-points in the plane. The work of separation is the energy to part one boundary into two faces in the same repeat, so it has no plastic work and no larger reconstruction. The faces are as the cut leaves them, and may keep part of the boundary. r²SCAN relaxed the faces on a coarser mesh, and their energy is on the bicrystal's. The values in PBEsol and RPBE are single points on r²SCAN's structures, scaled evenly to each method's own bulk volume. The bicrystal's mesh has 140 k-points, a Gaussian smearing of 0.15 eV is extrapolated to none, and the smooth cutoff's middle is 450 eV in r²SCAN, 450 eV in PBEsol and 450 eV in RPBE. The search for lower electronic states was on for these energies.", "search": "Potentials only proposed the structures. 695 trials, many with annealing, varied the grains' slide and the boundary's number of atoms, in repeats of up to 2 coincidence cells. Most ran on the learned potential NEP89, and the learned potential PET-MAD ranked the best. The first two searches, which were independent, ended on the same energy. r²SCAN relaxed 4 candidates, and this is the lowest that ended soundly, or the simplest within 0.003 J/m² plus 0.7% of it. The cut is the weakest that the potential found among 74 flat and wavy ones, with the two weakest compared in r²SCAN.", "lab_check": "This sort missed its lab check, of clean boundaries in metals. The median of three of our higher-energy boundaries stood for a polycrystal. The energies were measured hot, and ours are at 0 K. Works of separation are unchecked.", "our_tests": "These are of samples from all our crystals. Of 62 boundaries searched again, about three times as long and from other seeds, 4 fell by 3 to 5% in energy and no other by over 1%. In 30, grains 1.7 times as thick changed the energy by 1.3% on average (at most 6.5%), and the excess volume by 0.03 Å (10% of its mean). Relaxing 13 again, with no symmetry and the program's own tolerances and test for saddles, left 12 within 0.5%, while one grain of the other transformed. On six, VASP's r²SCAN was within 3% of our DFT code's in the work of separation, and in the energy within 4%, or 0.003 J/m² for a twin of 0.02.", "geometry": {"relation": "The upper grain is the lower one turned by 180° about the boundary's normal.", "disorientation_deg": 48.2, "lower_grain's_directions": {"x": "[11-2]", "y": "[021]"}, "r²SCAN_lattice_constants_A": [3.576, 3.576, 3.576], "in_series": ["symmetric tilt about [11-2], at 78.5° (the tilt angle, which is 0° on (1-10))"]}, "boundary_energy_J_m2": {"r²SCAN": 0.945, "PBEsol": 0.988, "RPBE": 0.769}, "work_of_separation_J_m2": {"r²SCAN": 2.85, "PBEsol": 3.0, "RPBE": 1.98}, "agreement": "The methods agree on the sign of the boundary's energy, and span 23% of r²SCAN's value. The methods agree on the sign of the work of separation, and span 36% of r²SCAN's value.", "r²SCAN_form": {"about": "A bond joins atoms within 3.05 Å. An atom is disturbed if its nearest shells, of twelve or more atoms, lie, as a root mean square, over a tenth of the shortest bond from their places in either grain. A hole's radius is the distance from its middle to the nearest nucleus. Counts are for one boundary.", "excess_volume_A3_per_A2": 0.31, "repeat_in_coincidence_cells": 1, "repeat's_area_A2": 35.0, "the_boundary's_plane_is": "a mirror", "disturbed_atoms_per_nm2": 31.4, "net_bonds_missing_per_nm2": 14.3, "bonds_cut_in_separation_per_nm2": 54.3, "shortest_distances_A": {"bicrystal": {"Cu–Cu": 2.24}, "bulk": {"Cu–Cu": 2.53}}, "roomiest_hole's_radius_A": {"bicrystal": 2.14, "bulk": 1.79}}, "r²SCAN_sites": {"about": "The 12 most disturbed of the boundary's unlike sites, and then the bulk's.", "columns": ["element", "height_over_the_boundary_A", "in_each_repeat", "bonds", "shortest_bond_A", "mean_bond_A", "voronoi_volume_A3", "bader_charge_e"], "rows": [["Cu", 0.0, 1, 13, 2.61, 2.73, 14.1, 0.08], ["Cu", 0.0, 1, 11, 2.44, 2.52, 11.9, -0.01], ["Cu", 0.0, 1, 12, 2.54, 2.59, 12.5, 0.02], ["Cu", 1.12, 2, 10, 2.24, 2.47, 11.6, -0.05], ["Cu", 1.25, 2, 11, 2.47, 2.58, 12.8, 0.0], ["Cu", 1.8, 2, 11, 2.44, 2.53, 12.2, 0.01], ["Cu", 1.19, 2, 11, 2.39, 2.52, 11.8, 0.0], ["Cu", 2.79, 2, 12, 2.36, 2.55, 11.5, -0.02], ["Cu", 2.29, 2, 12, 2.44, 2.57, 12.0, 0.0], ["Cu", 2.15, 2, 12, 2.45, 2.53, 11.4, 0.0], ["Cu", 3.19, 2, 12, 2.36, 2.53, 11.3, 0.0], ["Cu", 3.39, 2, 12, 2.46, 2.54, 11.6, 0.01], ["Cu", "bulk", null, 12, 2.53, 2.53, 11.4, 0.0]]}, "r²SCAN_other_forms": [{"repeat_in_coincidence_cells": 1, "boundary_energy_J_m2": 0.945, "excess_volume_A3_per_A2": 0.19}, {"repeat_in_coincidence_cells": 2, "boundary_energy_J_m2": 0.95, "excess_volume_A3_per_A2": 0.25}], "r²SCAN_structure": {"about": "The relaxed bicrystal, in Cartesian Å. One boundary lies at z = 12.39, and the other at about 0.", "cell": [[4.379, 0.0, 0.0], [0.0, 7.995, 0.0], [0.0, 0.0, 24.778]], "atoms": ["Cu 2.56 3.57 0.00", "Cu 3.29 1.12 0.00", "Cu 1.88 6.09 0.00", "Cu 1.09 0.37 1.12", "Cu 0.39 2.80 1.19", "Cu 4.08 5.21 1.25", "Cu 3.26 7.47 1.80", "Cu 2.57 2.04 2.15", "Cu 1.90 4.46 2.29", "Cu 1.07 6.70 2.79", "Cu 0.31 1.21 3.19", "Cu 4.05 3.66 3.39", "Cu 3.28 5.97 3.75", "Cu 2.52 0.37 4.07", "Cu 1.84 2.83 4.37", "Cu 1.11 5.19 4.72", "Cu 0.35 7.58 5.07", "Cu 4.00 2.02 5.38", "Cu 3.29 4.40 5.71", "Cu 2.55 6.79 6.05", "Cu 1.83 1.21 6.34", "Cu 1.09 3.60 6.68", "Cu 0.37 5.98 7.00", "Cu 4.03 0.42 7.32", "Cu 3.26 2.81 7.66", "Cu 2.54 5.17 8.02", "Cu 1.86 7.62 8.32", "Cu 1.10 2.03 8.64", "Cu 0.33 4.34 9.00", "Cu 4.06 6.78 9.20", "Cu 3.31 1.29 9.60", "Cu 2.48 3.54 10.10", "Cu 1.81 5.96 10.24", "Cu 1.12 0.52 10.59", "Cu 0.30 2.78 11.14", "Cu 3.99 5.19 11.20", "Cu 3.29 7.62 11.27", "Cu 1.82 4.42 12.39", "Cu 1.09 6.87 12.39", "Cu 2.50 1.90 12.39", "Cu 3.29 7.62 13.51", "Cu 3.99 5.19 13.58", "Cu 0.30 2.78 13.64", "Cu 1.12 0.52 14.19", "Cu 1.81 5.96 14.54", "Cu 2.48 3.54 14.68", "Cu 3.31 1.29 15.18", "Cu 4.06 6.78 15.57", "Cu 0.33 4.34 15.78", "Cu 1.10 2.03 16.14", "Cu 1.86 7.62 16.46", "Cu 2.54 5.17 16.76", "Cu 3.26 2.81 17.11", "Cu 4.03 0.42 17.45", "Cu 0.37 5.98 17.77", "Cu 1.09 3.60 18.10", "Cu 1.83 1.21 18.44", "Cu 2.55 6.79 18.73", "Cu 3.29 4.40 19.07", "Cu 4.00 2.02 19.39", "Cu 0.35 7.58 19.71", "Cu 1.11 5.19 20.05", "Cu 1.84 2.83 20.41", "Cu 2.52 0.37 20.71", "Cu 3.28 5.97 21.03", "Cu 4.05 3.66 21.39", "Cu 0.31 1.21 21.59", "Cu 1.07 6.70 21.99", "Cu 1.90 4.46 22.49", "Cu 2.57 2.04 22.62", "Cu 3.26 7.47 22.98", "Cu 4.08 5.21 23.52", "Cu 0.39 2.80 23.58", "Cu 1.09 0.37 23.66"]}, "run_times": ["search for the boundary's low forms, on the learned potential NEP89 (in LAMMPS) and the learned potential PET-MAD, 2 runs: 291 to 397 s each on 16 vCPUs (AMD EPYC).", "r²SCAN relaxation of the bulk, in our DFT code (1 atoms): 13 s on 16 vCPUs (AMD EPYC).", "r²SCAN relaxation of one form of the boundary, with single points of it and of the perfect crystal, in our DFT code, 3 runs (74 atoms): 259 to 325 s each on 16 vCPUs (AMD EPYC).", "r²SCAN relaxation of one form of the boundary, with single points of it and of the perfect crystal, in our DFT code (146 atoms): 237 s on 32 vCPUs (AMD EPYC).", "r²SCAN single points of the bicrystal and the perfect crystal, in our DFT code, 2 runs (74 atoms): 632 to 722 s each on 16 vCPUs (AMD EPYC).", "search for the weakest cut, on the learned potential PET-MAD (74 atoms): 148 s on 16 vCPUs (AMD EPYC).", "r²SCAN relaxation and single point of the cleaved cell, in our DFT code, 2 runs (74 atoms): 886 to 1,106 s each on 16 vCPUs (AMD EPYC).", "PBEsol relaxation of the bulk, in our DFT code (1 atoms): 12 s on 16 vCPUs (AMD EPYC).", "PBEsol single points of the bicrystal and the perfect crystal, in our DFT code (74 atoms): 477 s on 16 vCPUs (AMD EPYC).", "PBEsol single point of the cleaved cell, in our DFT code (74 atoms): 684 s on 16 vCPUs (AMD EPYC).", "RPBE relaxation of the bulk, in our DFT code (1 atoms): 13 s on 16 vCPUs (AMD EPYC).", "RPBE single points of the bicrystal and the perfect crystal, in our DFT code (74 atoms): 520 s on 16 vCPUs (AMD EPYC).", "RPBE single point of the cleaved cell, in our DFT code (74 atoms): 645 s on 16 vCPUs (AMD EPYC).", "r²SCAN single points of the bicrystal and the perfect crystal, in our DFT code (146 atoms): 566 s on 32 vCPUs (AMD EPYC)."]}